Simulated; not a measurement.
{"formula": "KBi3O4Br2", "space_group": "Amm2", "property": "refractive index and optical absorption", "method": {"name": "r²SCAN with spin–orbit coupling, by independent particles, with the shift that would give HSE06's gap without the coupling, and without excitons, local fields or phonons", "program": "dft", "known_error": "In our tests it missed 15 measured gaps of compounds of Tl, Pb or Bi by 0.4 eV on average, mostly too low, and eight refractive indices were 4% too high."}, "notes": ["Each transition is smeared by 0.1 eV, which limits how well an onset is placed.", "The remaining notes are on the crystal's structure and ground state.", "With spin–orbit coupling a gap in r²SCAN is usually too narrow, so it needn't be nearer the real one than the gap without."], "values": {"refractive_index_at_long_wavelengths": 2.23, "electronic_permittivity": 4.98, "refractive_index_at_589_nm": 2.34, "refractive_index_at_589_nm_by_polarisation": {"along a": 2.41, "along b": 2.42, "along c": 2.2}, "birefringence_at_long_wavelengths": 0.181, "birefringence_at_589_nm": 0.217, "abbe_number": 14, "onset_of_direct_absorption_at_1_per_μm_eV": 3.3, "onset_above_band_gap_eV": 0.47, "onset_of_direct_absorption_at_10_per_μm_eV": 3.6, "direct_absorption_at_589_nm_per_μm": 0, "efficiency_of_an_ideal_solar_cell_0.5_μm_thick_by_direct_absorption_percent": 1.9}, "structure": {"cell": {"a": 5.625, "b": 5.616, "c": 13.19}, "sites": [["K", "2a", 0, 0, 0], ["Bi", "2a", 0, 0, 0.2909], ["Bi", "2b", 0.5, 0, 0.4564], ["Bi", "2b", 0.5, 0, 0.7899], ["O", "8f", 0.2616, 0.2381, 0.3709], ["Br", "2a", 0, 0, 0.6403], ["Br", "2b", 0.5, 0, 0.1285]], "relaxed_in": "r²SCAN", "starting_structure": "a calculated one, made by putting other elements into a structure from the Materials Project or the Crystallography Open Database and relaxing it with the learned potential PET-OMat"}, "ground_state": {"method": "r²SCAN", "program": "dft", "energy_above_hull_meV_per_atom": 8, "magnetic_order": "none"}, "notes_on_the_results": {"notes": ["Every transition is moved up by 0.64 eV, which without the coupling would make the least direct gap 3.68 eV, as in HSE06. The coupling narrows r²SCAN's least direct gap by 0.41 eV, to 2.63 eV, which the shift makes 3.27 eV. It narrows r²SCAN's band gap by 0.45 eV, and the same change turns the 3.28 eV in HSE06 into 2.83 eV.", "The polarisations' onsets lie close together: their spread, from where one reaches 1 per μm to where all do, is 0.04 eV.", "Up to 10 eV, the mean ε₂, smoothed by 0.1 eV, has peaks of 6.2 at 5.2 eV and 5.8 at 7.4 eV.", "Sunlight (AM1.5G) offers 2.9 mA/cm² above the band gap of 2.83 eV, of which a film 500 nm thick on a mirror, with no reflection at its front, absorbs 0.8 by direct transitions. With only the radiative loss of a perfect absorber with that gap, a film's efficiency would be 1.9%. With so indirect a gap a real film also absorbs with a phonon's help, as silicon does, and could be far more efficient.", "Without the coupling, by the same functional and shift, absorption would reach 1 per μm at 3.79 eV, which is 0.51 eV above its band gap of 3.28 eV; the spread between polarisations would be 0.15 eV; the index at 589 nm would be 2.27; the Abbe number would be 18.8; a film's efficiency would be 0.3%.", "The remaining notes are on the crystal's structure and ground state.", "The crystal lies 8 meV per atom above another structure of this formula, one built by analogy with a form of LiBi₃O₄Br₂, in space group Cmcm.", "Without spin–orbit coupling, a wide gap in r²SCAN of an oxide of Bi is typically within about 10% of the measured edge of absorption."]}, "run_times": {"this_property": ["r²SCAN single point (10 atoms, 48 k-points): 6 s on 4 vCPUs (AMD EPYC).", "HSE06 single point with band energies (10 atoms, 48 k-points, bands at 1 k-point): 15 s on 16 vCPUs (AMD EPYC).", "r²SCAN+SOC single point with band energies (10 atoms, 48 k-points, with a search for the band edges over many further k-points): 10 s on 16 vCPUs (AMD EPYC).", "r²SCAN+SOC single point with independent-particle optics (10 atoms, 72 k-points, 4,608-point k-mesh for the optics, 174 bands): 9.4 min on 16 vCPUs (AMD EPYC).", "r²SCAN single point with independent-particle optics (10 atoms, 72 k-points, 4,608-point k-mesh for the optics, 87 bands): 84 s on 16 vCPUs (AMD EPYC).", "r²SCAN single point with independent-particle optics (10 atoms, 96 k-points, 48-point k-mesh for the optics, 87 bands, k·p interpolation between the k-points): 27 s on 4 vCPUs (AMD EPYC).", "Together these used 3.0 vCPU-hours."]}}